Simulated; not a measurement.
{"formula": "ZrMnFe", "space_group": "Pm", "property": "magnetic ground state among collinear orders", "method": {"name": "r²SCAN", "program": "dft", "known_error": "On metals of V to Ni other than oxides and halides in our tests, it told rightly whether a magnet has a net moment or is an antiferromagnet in 82 of 96, made strong magnets' net moments 14% too large on average, and gave moments to 13 of 22 that have no magnetic order. Its competing phases and elements may have used any of our builds. Put on one zero, their energies agreed within 0.13 meV per atom in nine of ten, but about one magnetic run in fifty ended in another state."}, "notes": ["The moments are spins alone, and a site's is that within a sphere whose radius is about 0.4 of its atom's shortest bond.", "A label such as Zr1 counts that element's sites, in the structure's order.", "The polarisation is averaged over about 0.1 eV.", "Moments that are too large can reverse the polarisation's sign, as they do in iron.", "r²SCAN puts the magnetic metals Cr, Fe and Co too low in energy beside many of their compounds, so one that has been made can seem unstable, most of all where that element is among its competing phases.", "In our tests r²SCAN made most magnetic metals' net moments too large, a few by over half. A weak moment can be several times too large, and even a large one may not be real.", "r²SCAN's large moments on Mn made several metals' volumes over 5% too large in our tests."], "caution": "Some of these results are doubtful; see the notes after them.", "structure": {"cell": {"a": 5.043, "b": 8.415, "c": 5.052, "beta": 119.55}, "sites": [["Zr", "2c", 0, 0.1904, 0], ["Zr", "2c", 0.3324, 0.3184, 0.6671], ["Mn", "1a", 0.043, 0, 0.5153], ["Mn", "1a", 0.525, 0, 0.5051], ["Mn", "2c", 0.6655, 0.2478, 0.3312], ["Fe", "1a", 0.5237, 0, 0.0003], ["Fe", "1b", 0.332, 0.5, 0.1663], ["Fe", "1b", 0.832, 0.5, 0.6659], ["Fe", "1b", 0.8331, 0.5, 0.1651]], "relaxed_in": "r²SCAN", "starting_structure": "a calculated one from the Alexandria database"}, "values": {"magnetic_order": "ferrimagnetic", "kind_of_order_is_decided_in_this_method": true, "net_moment_μB_per_formula_unit": 2.09, "magnetisation_T": 0.52, "site_moments_μB": {"Zr1": -0.37, "Zr2": -0.68, "Mn3": 3.07, "Mn1": 3.15, "Mn2": -3.04, "Fe1": -1.51, "Fe3": 2.55, "Fe4": 2.55, "Fe2": 2.52}, "spin_polarisation_at_fermi_level_percent": 13, "list_of_orders": [{"order": "spins opposed in half of the Fe–Mn pairs at 2.52 Å, none of the Fe–Fe pairs at 2.52 Å, half of the Fe–Mn pairs at 2.54 Å, half at 2.56 Å and none at 2.57 Å", "energy_meV_per_magnetic_atom": -11.3}, {"order": "the ground state's order (spins opposed in half of the Fe–Mn pairs at 2.52 Å, none of the Fe–Fe pairs at 2.52 Å, half of the Fe–Mn pairs at 2.54 Å, all at 2.56 Å and none at 2.57 Å)", "energy_meV_per_magnetic_atom": -9.3}, {"order": "parallel spins on Mn and Fe with Zr opposed", "energy_meV_per_magnetic_atom": 0}, {"order": "spins opposed in all of the Fe–Mn pairs at 2.52 Å, none of the Fe–Fe pairs at 2.52 Å, all of the Fe–Mn pairs at 2.54 Å, all at 2.56 Å and none at 2.57 Å", "energy_meV_per_magnetic_atom": 11.0}, {"order": "Fe opposed to Mn (spins opposed in all of the Fe–Mn pairs at 2.52 Å, none of the Fe–Fe pairs at 2.52 Å, all of the Fe–Mn pairs at 2.54 Å, all at 2.56 Å and all at 2.57 Å)", "energy_meV_per_magnetic_atom": 107}]}, "ground_state": {"method": "r²SCAN", "program": "dft", "energy_above_hull_meV_per_atom": 54}, "notes_on_the_results": {"notes": ["By their coarse meshes of k-points, the list's energies can be several meV off.", "The crystal's relaxation began in space group Amm2 with 12 atoms in the primitive cell, and didn't keep that symmetry.", "Another structure of this formula, one from the Materials Project in space group Amm2, lies 12 meV per atom below the crystal.", "Spins are opposed in all of the Fe1–Mn1 pairs at 2.45 Å and in all of the Mn1–Mn2 pairs at 2.46 Å.", "This is the lowest state found from 35 collinear starts. The list's distances and energies, per Mn or Fe atom, are from rougher runs with fewer k-points, on the structure relaxed from parallel spins. With the two compared states relaxed and with the full k-points, this state lies 29 meV per Mn or Fe atom below the state whose large Mn and Fe spins are parallel. The order that is lowest in the list ends 4.5 meV per Mn or Fe atom above this one. The list leaves out further states, from +10.9 up.", "This order ends lower than in the list, after a relaxation that strains the crystal by up to 1.4% and shifts atoms by up to 0.15 Å."]}}